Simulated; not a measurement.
{"molecule": "TaCl", "what": "The cross section and rate for the ionisation of tantalum monochloride by electrons, with its polarisability, in the gas", "formula": "ClTa", "about": "Each species is calculated as one molecule in vacuum, in its lowest form found. Molecules are chosen to fill series, and some have never been made.", "series": ["The ions of MCl, in the gas", "The ions of TaX, in the gas", "The ions of TaOₙCl, in the gas", "The ions of TaHₙCl, in the gas", "The ions of TaFₙCl, in the gas", "The ions of TaClₙ, in the gas", "The ions of TaClBrₙ, in the gas"], "method": {"structure": "The lowest form found of the neutral, a triplet, from starts that the learned potential OrbMol-v2 proposed. It was relaxed in ωB97X-D3(BJ), in PySCF.", "cross_section": "The binary-encounter-Bethe (BEB) model of Kim and Rudd (Phys. Rev. A 50, 3954), a formula with no fitted constant, on the binding and kinetic energies of Hartree–Fock orbitals from PySCF 2.15.1. Those are in def2-TZVP. The level with the largest share (65%) of the orbital that ωB97X-D3(BJ)'s ion lacks is moved to ωB97M-V's vertical ionisation energy, as is any that lies above that, and the others keep Hartree–Fock's energies, which are often too deep. The rates depend strongly on those levels, so they're rougher than the peak. It's the total over all the ions that a collision gives, but leaves out excitation followed by autoionisation. Orbitals of like energies are listed together. Atoms beyond Ne have that basis uncontracted, and SBKJC core potentials, after Huo and Kim (Chem. Phys. Lett. 319, 576). Ionisation from those cores is left out.", "on_G₀W₀'s_levels": "The same sum, on ωB97X-D3(BJ)'s orbitals in that basis, with their binding energies from PySCF's G₀W₀ (density-fitted, by analytic continuation), and with no level moved. Each estimates a band of the photoelectron spectrum, without spin–orbit coupling, though beyond about 20 eV a real band often breaks up into satellites. Levels that DFT puts deeper than 40 eV only keep DFT's energies, and are marked so. A level's make-up is Löwdin's, in the free atoms' orbitals. Each spin has levels of its own, which only roughly stand for the ion's multiplets.", "dipole_and_polarisability": "ωB97M-V without its VV10 term, in PySCF, with all electrons in x2c-TZVPPall and diffuse functions. The polarisability is the electronic part alone, from the dipole in small static fields."}, "checks_against_measurements": ["On 1 measured peak cross section of a transition metal's compound, BEB on Hartree–Fock's levels is off by 0.30 Å² (2.0%), but that is too few to judge. BEB on G₀W₀'s levels is off by 9.7%.", "The rates, and the cross sections away from the peak, aren't checked.", "On 23 measured first photoelectron bands of transition metals' compounds (mostly closed shells), G₀W₀ is off by a mean of 0.25 eV (2.6%) and at most 0.7 eV, which passes the limit of 5% that was set beforehand. Their deeper levels aren't checked.", "On 16 measured polarisabilities (of hydrides, halides, three metallocenes and OsO4), ωB97M-V is off by a mean of 0.31 Å³ (3.6%), which passes the limit of 6% that was set beforehand, as do its trends. It had no case like this one, so this counts as unchecked."], "doubts": ["Some of these results are doubtful; see the notes after them."], "vertical_ionisation_energy_eV": {"ωB97M-V": 7.68, "PBE0-D3(BJ)": 7.36, "r²SCAN-D4": 7.24, "B2GP-PLYP-D3(BJ)": 7.49, "CCSD(T)": 7.63}, "Hartree–Fock_orbitals_[binding_eV,kinetic_eV,electrons]": [[6.8, 10.5, 1, "moved to the ionisation energy"], [9.3, 23.1, 1], [9.5, 39.7, 2], [13.2, 22.4, 4], [14.6, 26.0, 2], [29.5, 16.0, 2], [47.2, 47.7, 2], [49.3, 46.2, 1], [51.3, 45.9, 3], [87.4, 36.3, 1], [89.6, 35.5, 1]], "BEB_cross_section_Å²": {"8 eV": 0.069, "10 eV": 0.643, "12 eV": 1.48, "15 eV": 2.81, "20 eV": 4.95, "30 eV": 7.22, "50 eV": 8.54, "70 eV": 8.57, "100 eV": 8.02, "200 eV": 6.09, "500 eV": 3.48, "1000 eV": 2.08}, "its_peak": {"eV": 60, "Å²": 8.63}, "BEB_rate_coefficient_for_Maxwellian_electrons_m³_per_s": {"kT = 2 eV": {"value": 7.7e-16, "with_the_methods'_highest_and_lowest_ionisation_energies": [7.7e-16, 9.5e-16]}, "kT = 3 eV": {"value": 4.3e-15, "with_the_methods'_highest_and_lowest_ionisation_energies": [4.3e-15, 4.9e-15]}, "kT = 5 eV": {"value": 2e-14, "with_the_methods'_highest_and_lowest_ionisation_energies": [2e-14, 2.2e-14]}, "kT = 10 eV": {"value": 8e-14, "with_the_methods'_highest_and_lowest_ionisation_energies": [8e-14, 8.4e-14]}}, "on_G₀W₀'s_levels": {"G₀W₀_levels_[binding_eV,kinetic_eV,electrons,make-up]": [[7.1, 14.0, 1, "82% Ta 6s"], [7.8, 39.2, 2, "90% Ta 5d"], [8.2, 18.4, 1, "73% Ta 6s, 24% Ta 5d"], [12.4, 22.9, 4, "88% Cl 3p"], [13.5, 26.2, 2, "82% Cl 3p"], [24.8, 16.0, 2, "90% Cl 3s"], [44.3, 47.2, 2, "100% Ta 5p", "DFT's"], [45.8, 46.5, 3, "99% Ta 5p", "DFT's"], [46.2, 46.2, 1, "98% Ta 5p", "DFT's"], [79.9, 36.5, 2, "100% Ta 5s", "DFT's"]], "BEB_cross_section_Å²": {"8 eV": 0.259, "10 eV": 1.41, "12 eV": 2.46, "15 eV": 4.25, "20 eV": 6.65, "30 eV": 9.11, "50 eV": 10.4, "70 eV": 10.3, "100 eV": 9.5, "200 eV": 7.09, "500 eV": 4.0, "1000 eV": 2.38}, "its_peak": {"eV": 56, "Å²": 10.4}, "BEB_rate_coefficient_for_Maxwellian_electrons_m³_per_s": {"kT = 2 eV": 1.4e-15, "kT = 3 eV": 7e-15, "kT = 5 eV": 3e-14, "kT = 10 eV": 1.1e-13}, "agreement": "Its first level, at 7.09 eV, is 3% below ωB97M-V's vertical ionisation energy without its spin–orbit shift. Its peak is 21% above that on Hartree–Fock's levels, and its rate at kT = 3 eV is 64% above theirs."}, "in_ωB97M-V": {"dipole_moment_D": 1.75, "mean_polarisability_Å³": 13.2}, "atoms_in_ωB97X-D3(BJ)_Å": "Ta 0.000 0.000 0.000; Cl -2.202 0.074 -0.474", "notes_on_the_results": {"doubts": ["The spin–orbit shift, which is only rough for a transition metal's ions, is 0.34 eV for the vertical ionisation energy.", "The methods disagree on the spin of TaCl: the quintet is lower in PBE0-D3(BJ) and r²SCAN-D4, by up to 0.22 eV. The relaxed TaCl is taken as the triplet in every method.", "In the reference determinant of B2GP-PLYP-D3(BJ), TaCl is a mixture of spins (⟨S²⟩ is 2.36, against 2.00 for a pure triplet), which makes B2GP-PLYP-D3(BJ) less sure."]}, "run_times": ["ωB97X-D3(BJ) relaxations of a neutral species, with its vibrations, and its single points in four functionals and with spin–orbit coupling, and its ions at that structure, its Hartree–Fock orbitals and its dipole in small fields, in PySCF (2 atoms): 596 s on 4 vCPUs (AMD EPYC).", "ωB97X-D3(BJ) single points of a neutral and its cation, with the neutral's Hartree–Fock orbitals and G0W0 levels, in PySCF (2 atoms): 37 s on 4 vCPUs (Intel Xeon)."]}